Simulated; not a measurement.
{"formula": "KAgZnBr4", "space_group": "P2_1/m", "property": "effective masses", "method": {"name": "r²SCAN+rVV10 without spin–orbit coupling or phonons, as the bare bands' conductivity masses, averaged over each edge's carriers at 300 K", "program": "The DFT code and BoltzTraP2 26.3.1", "known_error": "In our tests against HSE06 with spin–orbit coupling, r²SCAN's mean masses were 8% off for the electrons of 12 semiconductors and 13% off for the holes of nine, which were mostly too light."}, "notes": ["A carrier's mass is the harmonic mean over directions.", "The distance to the next band is the least at one k-point, among the states within 0.1 eV of the edge.", "Values are capped at 50 mₑ. A heavier mass is only rough, and the interpolation's noise can make it far too light.", "Coordinates of k are in the reciprocal axes of the conventional cell.", "The remaining notes are on the crystal's structure and ground state.", "r²SCAN+rVV10 puts Cu's and Ag's filled d levels too high, so such a compound's gap is typically 1 to 2 eV too narrow, and can close."], "structure": {"cell": {"a": 6.565, "b": 7.326, "c": 8.711, "beta": 105.62}, "sites": [["K", "2e", 0.2269, 0.25, 0.0569], ["Ag", "2e", 0.1988, 0.25, 0.5426], ["Zn", "2e", 0.7785, 0.25, 0.6789], ["Br", "2e", 0.5329, 0.25, 0.4226], ["Br", "2e", 0.62, 0.25, 0.8947], ["Br", "4f", 0.0305, -0.0014, 0.7222]], "relaxed_in": "r²SCAN+rVV10", "starting_structure": "a calculated one from the Alexandria database"}, "values": {"electron_mass_mₑ": 0.33, "electron_masses_by_direction_mₑ": {"along b": 0.31, "at 2° from a": 0.32, "at 2° from the normal to the ab plane": 0.36}, "electron_density_of_states_mass_mₑ": 0.32, "effective_density_of_conduction_states_at_300_K_per_cm3": 4.6e+18, "conduction_bottom_at": "Γ", "distance_to_the_next_conduction_band_eV": 1.06, "hole_mass_mₑ": 2.3, "hole_masses_by_direction_mₑ": {"along b": 0.79, "along c": 27, "normal to the bc plane": "over 50"}, "hole_density_of_states_mass_mₑ": 6.2, "effective_density_of_valence_states_at_300_K_per_cm3": 3.8e+20, "valence_top_at": "zone-boundary point k = (0, 0, 0.5)", "distance_to_the_next_valence_band_eV": 0.22}, "ground_state": {"method": "r²SCAN+rVV10", "program": "dft", "energy_above_hull_meV_per_atom": 28, "magnetic_order": "none"}, "notes_on_the_results": {"notes": ["Holes, whose edge lies at the zone-boundary point k = (0, 0, 0.5): 0.79 mₑ along b, 27.0 along c and 340 normal to the bc plane, with a harmonic mean of 2.28. Their density-of-states mass, with all bands and valleys, is 6.17 mₑ. At the edge's own wavevector, the next band lies 0.29 eV lower. Among the states within 0.1 eV of the edge, that vertical distance falls to about 0.22 eV."]}, "run_times": {"this_property": ["r²SCAN+rVV10 single point with band energies, 6 runs (14 atoms, 24 k-points): from 12 s (bands at 320 k-points) to 45 s (bands at 290 k-points) on 16 vCPUs, summing to 1.9 min.", "BoltzTraP2, band interpolation and Boltzmann transport (14 atoms, 5 bands, 624 irreducible k-points): 17 s on 4 vCPUs (AMD EPYC).", "Together these used 32 vCPU-minutes."]}}